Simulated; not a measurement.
{"material": "β-Al₀.₇₅In₀.₅Ga₀.₇₅O₃/β-AlIn₀.₅Ga₀.₅O₃ on β-Ga₂O₃(001)", "family": "junctions of β-Ga₂O₃'s alloys", "design": {"substrate": "beta-Ga2O3", "face": "001", "first": "beta-Al0.75In0.5Ga0.75O3", "second": "beta-AlIn0.5Ga0.5O3"}, "junction": "β-Al₀.₇₅In₀.₅Ga₀.₇₅O₃/β-AlIn₀.₅Ga₀.₅O₃ on β-Ga₂O₃(001)", "structure": "β-gallia", "substrate": "β-Ga₂O₃", "face": "(001)", "method": {"program": "dft", "version": "0.2.0 for most permittivities and relaxations of superlattices", "settings": "PAW at 520 eV. Each layer is relaxed in r²SCAN as a strained bulk crystal. Its band edges are those of a dielectric-dependent hybrid, which is PBE0 with its share of exact exchange set once to the inverse of the layer's electronic permittivity in r²SCAN. r²SCAN adds the shifts from a finer k-mesh and from spin–orbit coupling. The potentials at the atoms of an r²SCAN superlattice line up the two layers, whose middles are held while the interfaces relax, and the barriers are the mean of its two interfaces'."}, "check_against_measurements": {"summary": "The barrier for electrons was compared with 10 measured junctions of β-(Al,Ga)₂O₃ on β-Ga₂O₃ (Bhuiyan et al., 2020, 2021 and 2023; Wakabayashi et al., 2018), each a valence offset from photoemission plus measured gaps, with up to 52% Al, which was rounded to eighths. Its mean error was 0.07 eV in a value and 0.12 eV in a change between two junctions, but nine of the ten come from one laboratory and are uncertain by 0.15 to 0.2 eV, and four are on (100), which isn't offered here since its calculated value depends by up to 0.2 eV on where the alloy's cell is cut. The barrier for holes, on which the type of alignment rests, failed its check, and the face's effect, alloys with In or more Al, other substrates and the gaps are unchecked.", "properties": {"barrier for electrons": {"bar": "met", "least_change_taken_as_resolved": "0.2 eV"}}, "failed": {"barrier for holes": "an error in a change of 0.133 eV, against a bar of 0.06 and 0.125 for predicting no change"}}, "warnings": "An alloy is one small ordered cell, the interfaces are undoped, and the atoms don't vibrate. Whether a layer could be grown, or would relax its strain, separate or take another structure, is untested.", "definitions": "The barrier for electrons is the second layer's conduction edge less the first's, and that for holes is the first's valence edge less the second's. Of the four methods, the last is the result, and the only one that the check against measurements speaks of. The substrate only sets the lattice in the plane. Strain is positive under tension, against a lattice that in an alloy is interpolated linearly between calculated ones.", "barriers_from_the_first_layer_into_the_second_eV": {"r²SCAN": {"electrons": 0.063, "holes": 0.02}, "HSE06": {"electrons": 0.05, "holes": 0.022}, "dielectric-dependent hybrid": {"electrons": 0.076, "holes": 0.077}, "that hybrid with spin–orbit coupling": {"electrons": 0.076, "holes": 0.077}}, "calculated_alignment": "between straddling and staggered, as one barrier is under 0.1 eV", "layers": [{"material": "β-Al₀.₇₅In₀.₅Ga₀.₇₅O₃", "is_an_ordered_model_of_an_alloy": true, "strains_along_the_cell_vectors_in_the_plane_percent": [-1.57, -1.46], "principal_strains_in_the_plane_percent": [-1.57, -1.46], "strain_along_the_growth_percent": 1.46, "mean_bonds_A": {"In–O": 2.13, "Al–O": 1.963, "Al–O in tetrahedra": 1.796, "Ga–O in tetrahedra": 1.834}, "electronic_permittivity_r2scan": 3.53, "share_of_exact_exchange": 0.283, "orbitals_of_the_edges_r2scan": {"valence": {"O 2s": 0.005, "O 2p": 0.97, "Al 3p": 0.011}, "conduction": {"O 2s": 0.274, "O 2p": 0.11, "In 5s": 0.237, "In 5p": 0.017, "Al 3s": 0.089, "Ga 4s": 0.261, "Ga 4p": 0.006}}, "gap_eV": {"r²SCAN": 2.868, "HSE06": 3.937, "dielectric-dependent hybrid": 4.989, "that hybrid with spin–orbit coupling": 4.99}, "structure_before_relaxing_A": {"symbols": ["O", "O", "O", "O", "O", "O", "O", "O", "O", "O", "O", "O", "In", "Al", "In", "Al", "Al", "Ga", "Ga", "Ga"], "cell": [[12.254, 0.0, 0.0], [0.0, 3.039, 0.0], [-1.319176, 0.0, 5.747378]], "positions": [[1.876801, 0.0, 0.632212], [8.003801, 1.5195, 0.632212], [5.738956, 0.0, 1.477076], [11.865956, 1.5195, 1.477076], [9.557578, 0.0, 2.511604], [3.430578, 1.5195, 2.511604], [1.377246, 0.0, 3.235774], [7.504246, 1.5195, 3.235774], [5.195868, 0.0, 4.270302], [-0.931132, 1.5195, 4.270302], [9.058023, 0.0, 5.115166], [2.931023, 1.5195, 5.115166], [7.673419, 0.0, 1.804677], [1.546419, 1.5195, 1.804677], [3.261405, 0.0, 3.942701], [9.388405, 1.5195, 3.942701], [10.880709, 0.0, 1.178212], [4.753709, 1.5195, 1.178212], [0.054115, 0.0, 4.569165], [6.181115, 1.5195, 4.569165]]}, "structure_after_relaxing_A": {"symbols": ["O", "O", "O", "O", "O", "O", "O", "O", "O", "O", "O", "O", "In", "Al", "In", "Al", "Al", "Ga", "Ga", "Ga"], "cell": [[12.254, 0.0, 0.0], [0.0, 3.039, 0.0], [-1.298709, 0.0, 5.778112]], "positions": [[1.706125, 0.0, 0.634232], [8.162455, 1.5195, 0.583426], [5.629499, 0.0, 1.453882], [11.808489, 1.5195, 1.432512], [9.77017, 0.0, 2.624426], [3.262565, 1.5195, 2.322403], [1.208313, 0.0, 3.103068], [7.707022, 1.5195, 3.462701], [5.336632, 0.0, 4.300898], [-0.90853, 1.5195, 4.318734], [9.261137, 0.0, 5.210167], [2.773596, 1.5195, 5.185341], [7.724543, 0.0, 1.924973], [1.375193, 1.5195, 1.734255], [3.252093, 0.0, 3.846607], [9.548168, 1.5195, 4.074853], [10.920816, 0.0, 1.201477], [4.648084, 1.5195, 1.113076], [0.05838, 0.0, 4.596423], [6.308166, 1.5195, 4.657663]]}}, {"material": "β-AlIn₀.₅Ga₀.₅O₃", "is_an_ordered_model_of_an_alloy": true, "strains_along_the_cell_vectors_in_the_plane_percent": [-1.14, -0.95], "principal_strains_in_the_plane_percent": [-1.14, -0.95], "strain_along_the_growth_percent": 1.13, "mean_bonds_A": {"In–O": 2.129, "Al–O": 1.969, "Al–O in tetrahedra": 1.788, "Ga–O in tetrahedra": 1.828}, "electronic_permittivity_r2scan": 3.44, "share_of_exact_exchange": 0.291, "orbitals_of_the_edges_r2scan": {"valence": {"O 2s": 0.005, "O 2p": 0.97, "Al 3p": 0.017}, "conduction": {"O 2s": 0.266, "O 2p": 0.131, "In 5s": 0.24, "In 5p": 0.022, "Al 3s": 0.103, "Al 3p": 0.01, "Ga 4s": 0.226}}, "gap_eV": {"r²SCAN": 2.951, "HSE06": 4.009, "dielectric-dependent hybrid": 5.141, "that hybrid with spin–orbit coupling": 5.142}, "structure_before_relaxing_A": {"symbols": ["O", "O", "O", "O", "O", "O", "O", "O", "O", "O", "O", "O", "In", "Al", "In", "Al", "Al", "Ga", "Al", "Ga"], "cell": [[12.254, 0.0, 0.0], [0.0, 3.039, 0.0], [-1.312956, 0.0, 5.706573]], "positions": [[1.877485, 0.0, 0.627723], [8.004485, 1.5195, 0.627723], [5.740554, 0.0, 1.466589], [11.867554, 1.5195, 1.466589], [9.560296, 0.0, 2.493773], [3.433296, 1.5195, 2.493773], [1.380748, 0.0, 3.212801], [7.507748, 1.5195, 3.212801], [5.20049, 0.0, 4.239984], [-0.92651, 1.5195, 4.239984], [9.063559, 0.0, 5.07885], [2.936559, 1.5195, 5.07885], [7.675372, 0.0, 1.791864], [1.548372, 1.5195, 1.791864], [3.265672, 0.0, 3.914709], [9.392672, 1.5195, 3.914709], [10.881984, 0.0, 1.169848], [4.754984, 1.5195, 1.169848], [0.05906, 0.0, 4.536726], [6.18606, 1.5195, 4.536726]]}, "structure_after_relaxing_A": {"symbols": ["O", "O", "O", "O", "O", "O", "O", "O", "O", "O", "O", "O", "In", "Al", "In", "Al", "Al", "Ga", "Al", "Ga"], "cell": [[12.254, 0.0, 0.0], [0.0, 3.039, 0.0], [-1.274202, 0.0, 5.734666]], "positions": [[1.663922, -0.0, 0.563453], [8.173168, 1.5195, 0.578152], [5.643856, -0.0, 1.464739], [11.813107, 1.5195, 1.430918], [9.800312, 0.0, 2.618166], [3.24516, 1.5195, 2.285575], [1.179486, -0.0, 3.1165], [7.734638, 1.5195, 3.449091], [5.335942, 0.0, 4.269928], [-0.833309, 1.5195, 4.303749], [9.315875, 0.0, 5.171214], [2.806629, 1.5195, 5.156514], [7.74507, 0.0, 1.920277], [1.377198, 1.5195, 1.688292], [3.234727, -0.0, 3.814389], [9.602599, 1.5195, 4.046374], [10.94249, 0.0, 1.196602], [4.66826, 1.5195, 1.116928], [0.037307, -0.0, 4.538065], [6.311538, 1.5195, 4.617738]]}}], "superlattice": {"thicknesses_A": {"β-Al₀.₇₅In₀.₅Ga₀.₇₅O₃": 14.4, "β-AlIn₀.₅Ga₀.₅O₃": 14.3}, "atoms_held": [1, 4, 7, 10, 13, 16, 19, 21, 23, 25, 26, 28, 31, 34, 37, 39, 41, 44, 46, 48, 51, 53, 54, 56, 58, 60, 63, 66, 69, 72, 75, 78, 80, 82, 85, 88, 91, 93, 95, 98], "structure_before_relaxing_A": {"symbols": ["O", "O", "O", "O", "O", "O", "O", "O", "O", "O", "O", "O", "O", "O", "O", "O", "O", "O", "O", "O", "O", "O", "O", "O", "O", "O", "O", "O", "O", "O", "In", "In", "In", "Al", "Al", "Al", "In", "In", "Al", "Al", "Al", "Al", "Al", "Ga", "Ga", "Ga", "Ga", "Ga", "Ga", "Ga", "O", "O", "O", "O", "O", "O", "O", "O", "O", "O", "O", "O", "O", "O", "O", "O", "O", "O", "O", "O", "O", "O", "O", "O", "O", "O", "O", "O", "O", "O", "In", "In", "Al", "Al", "In", "In", "In", "Al", "Al", "Al", "Al", "Al", "Ga", "Ga", "Al", "Al", "Al", "Ga", "Ga", "Ga"], "cell": [[12.254, 0.0, 0.0], [0.0, 3.039, 0.0], [5.821722, 0.0, 28.781945]], "positions": [[1.706125, 0.0, 0.634232], [12.661416, 0.0, 6.412344], [11.362707, 0.0, 12.190456], [8.162455, 1.5195, 0.583426], [6.863746, 1.5195, 6.361538], [5.565037, 1.5195, 12.13965], [5.629499, 0.0, 1.453882], [4.33079, 0.0, 7.231994], [3.032081, 0.0, 13.010106], [11.808489, 1.5195, 1.432512], [10.50978, 1.5195, 7.210624], [9.211071, 1.5195, 12.988736], [9.77017, 0.0, 2.624426], [8.471461, 0.0, 8.402538], [7.172752, 0.0, 14.18065], [3.262565, 1.5195, 2.322403], [1.963856, 1.5195, 8.100515], [12.919147, 1.5195, 13.878627], [1.208313, 0.0, 3.103068], [12.163604, 0.0, 8.88118], [7.707022, 1.5195, 3.462701], [6.408313, 1.5195, 9.240813], [5.336632, 0.0, 4.300898], [4.037923, 0.0, 10.07901], [11.34547, 1.5195, 4.318734], [10.046761, 1.5195, 10.096846], [9.261137, 0.0, 5.210167], [7.962428, 0.0, 10.988279], [2.773596, 1.5195, 5.185341], [13.728887, 1.5195, 10.963453], [7.724543, 0.0, 1.924973], [6.425834, 0.0, 7.703085], [5.127125, 0.0, 13.481197], [1.375193, 1.5195, 1.734255], [12.330484, 1.5195, 7.512367], [11.031775, 1.5195, 13.290479], [3.252093, 0.0, 3.846607], [1.953384, 0.0, 9.624719], [9.548168, 1.5195, 4.074853], [8.249459, 1.5195, 9.852965], [10.920816, 0.0, 1.201477], [9.622107, 0.0, 6.979589], [8.323398, 0.0, 12.757701], [4.648084, 1.5195, 1.113076], [3.349375, 1.5195, 6.891188], [14.304666, 1.5195, 12.6693], [12.31238, 0.0, 4.596423], [11.013671, 0.0, 10.374535], [6.308166, 1.5195, 4.657663], [5.009457, 1.5195, 10.435775], [10.034049, 0.0, 17.876066], [8.759847, 0.0, 23.610732], [4.289295, 1.5195, 17.890765], [15.269093, 1.5195, 23.625431], [14.013983, 0.0, 18.777352], [12.739781, 0.0, 24.512018], [7.929234, 1.5195, 18.743531], [6.655032, 1.5195, 24.478197], [5.916439, 0.0, 19.930779], [16.896237, 0.0, 25.665445], [11.615287, 1.5195, 19.598188], [10.341085, 1.5195, 25.332854], [10.823815, 0.0, 14.694447], [9.549613, 0.0, 20.429113], [8.275411, 0.0, 26.163779], [5.124967, 1.5195, 15.027038], [16.104765, 1.5195, 20.761704], [14.830563, 1.5195, 26.49637], [14.980271, 0.0, 15.847875], [13.706069, 0.0, 21.582541], [12.431867, 0.0, 27.317207], [8.81102, 1.5195, 15.881696], [7.536818, 1.5195, 21.616362], [6.262616, 1.5195, 27.351028], [6.706204, 0.0, 16.749161], [5.432002, 0.0, 22.483827], [16.4118, 0.0, 28.218493], [12.450958, 1.5195, 16.734461], [11.176756, 1.5195, 22.469127], [9.902554, 1.5195, 28.203793], [16.115197, 0.0, 19.23289], [14.840995, 0.0, 24.967556], [9.747325, 1.5195, 19.000905], [8.473123, 1.5195, 24.735571], [12.879056, 0.0, 15.392336], [11.604854, 0.0, 21.127002], [10.330652, 0.0, 26.861668], [6.992928, 1.5195, 15.624321], [5.718726, 1.5195, 21.358987], [16.698524, 1.5195, 27.093653], [7.058617, 0.0, 18.509215], [5.784415, 0.0, 24.243881], [13.038387, 1.5195, 18.429541], [11.764185, 1.5195, 24.164207], [9.681636, 0.0, 16.116012], [8.407434, 0.0, 21.850678], [7.133232, 0.0, 27.585344], [3.701867, 1.5195, 16.195685], [14.681665, 1.5195, 21.930351], [13.407463, 1.5195, 27.665017]]}, "structure_after_relaxing_A": {"symbols": ["O", "O", "O", "O", "O", "O", "O", "O", "O", "O", "O", "O", "O", "O", "O", "O", "O", "O", "O", "O", "O", "O", "O", "O", "O", "O", "O", "O", "O", "O", "In", "In", "In", "Al", "Al", "Al", "In", "In", "Al", "Al", "Al", "Al", "Al", "Ga", "Ga", "Ga", "Ga", "Ga", "Ga", "Ga", "O", "O", "O", "O", "O", "O", "O", "O", "O", "O", "O", "O", "O", "O", "O", "O", "O", "O", "O", "O", "O", "O", "O", "O", "O", "O", "O", "O", "O", "O", "In", "In", "Al", "Al", "In", "In", "In", "Al", "Al", "Al", "Al", "Al", "Ga", "Ga", "Al", "Al", "Al", "Ga", "Ga", "Ga"], "cell": [[12.254, 0.0, 0.0], [0.0, 3.039, 0.0], [5.821722, 0.0, 28.781945]], "positions": [[1.669514, -0.0, 0.562219], [12.661416, 0.0, 6.412344], [11.348796, -0.0, 12.205786], [8.160039, 1.5195, 0.586448], [6.863746, 1.5195, 6.361538], [5.569217, 1.5195, 12.138278], [5.639678, 0.0, 1.478079], [4.33079, 0.0, 7.231994], [3.027401, -0.0, 13.008562], [11.809502, 1.5195, 1.450475], [10.50978, 1.5195, 7.210624], [9.208398, 1.5195, 12.985534], [9.77302, 0.0, 2.634037], [8.471461, 0.0, 8.402538], [7.193278, 0.0, 14.176632], [3.254513, 1.5195, 2.303111], [1.963856, 1.5195, 8.100515], [12.904069, 1.5195, 13.879757], [1.207727, -0.0, 3.090191], [12.163604, 0.0, 8.88118], [7.709495, 1.5195, 3.467537], [6.408313, 1.5195, 9.240813], [5.329406, -0.0, 4.306998], [4.037923, 0.0, 10.07901], [11.344688, 1.5195, 4.327362], [10.046761, 1.5195, 10.096846], [9.261137, 0.0, 5.210167], [7.960936, -0.0, 10.984917], [2.773596, 1.5195, 5.185341], [13.721205, 1.5195, 10.964909], [7.733944, 0.0, 1.930024], [6.425834, 0.0, 7.703085], [5.130457, 0.0, 13.478512], [1.381361, 1.5195, 1.689493], [12.330484, 1.5195, 7.512367], [11.020194, 1.5195, 13.308944], [3.239461, -0.0, 3.838447], [1.953384, 0.0, 9.624719], [9.549243, 1.5195, 4.079881], [8.249459, 1.5195, 9.852965], [10.932626, 0.0, 1.223016], [9.622107, 0.0, 6.979589], [8.329824, -0.0, 12.745642], [4.666853, 1.5195, 1.126411], [3.349375, 1.5195, 6.891188], [14.296019, 1.5195, 12.671084], [12.31238, 0.0, 4.596423], [11.015325, 0.0, 10.380703], [6.308166, 1.5195, 4.657663], [5.009724, 1.5195, 10.433641], [10.033544, -0.0, 17.876303], [8.759847, 0.0, 23.610732], [4.297106, 1.5195, 17.889937], [15.269093, 1.5195, 23.625431], [14.013983, 0.0, 18.777352], [12.741777, -0.0, 24.508083], [7.929234, 1.5195, 18.743531], [6.655315, 1.5195, 24.477083], [5.916439, 0.0, 19.930779], [16.897027, 0.0, 25.66969], [11.615287, 1.5195, 19.598188], [10.34152, 1.5195, 25.33449], [10.827495, 0.0, 14.707681], [9.549613, 0.0, 20.429113], [8.274953, 0.0, 26.164996], [5.129741, 1.5195, 15.009339], [16.104765, 1.5195, 20.761704], [14.830731, 1.5195, 26.503071], [14.998828, 0.0, 15.840988], [13.706069, 0.0, 21.582541], [12.431602, -0.0, 27.315524], [8.812613, 1.5195, 15.873597], [7.536818, 1.5195, 21.616362], [6.261426, 1.5195, 27.355446], [6.70989, -0.0, 16.738618], [5.432002, 0.0, 22.483827], [16.411546, 0.0, 28.234881], [12.457003, 1.5195, 16.736571], [11.176756, 1.5195, 22.469127], [9.907084, 1.5195, 28.209948], [16.115197, 0.0, 19.23289], [14.843699, 0.0, 24.972173], [9.747325, 1.5195, 19.000905], [8.473345, 1.5195, 24.737479], [12.898607, 0.0, 15.400498], [11.604854, 0.0, 21.127002], [10.330016, 0.0, 26.865986], [6.995671, 1.5195, 15.607324], [5.718726, 1.5195, 21.358987], [16.696271, 1.5195, 27.108663], [7.05681, -0.0, 18.505159], [5.784415, 0.0, 24.243881], [13.038877, 1.5195, 18.433305], [11.764185, 1.5195, 24.164207], [9.677945, -0.0, 16.121195], [8.407434, 0.0, 21.850678], [7.131516, -0.0, 27.586966], [3.718523, 1.5195, 16.192334], [14.681665, 1.5195, 21.930351], [13.405035, 1.5195, 27.670761]]}}, "run_times": ["r²SCAN relaxation of a strained layer in the DFT code, 2 runs (20 atoms): 36 to 53 s each on 16 vCPUs (AMD EPYC, Intel Xeon).", "r²SCAN bands and permittivity of a strained layer in the DFT code, 2 runs (20 atoms): 65 to 69 s each on 16 vCPUs (AMD EPYC).", "r²SCAN, HSE06, dielectric-dependent hybrid and spin–orbit levels of a strained layer in the DFT code, 2 runs (20 atoms): 93 to 104 s each on 16 vCPUs (Intel Xeon).", "r²SCAN relaxation of the superlattice (100 atoms): 66 s on 16 vCPUs (AMD EPYC)."]}